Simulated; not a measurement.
{"formula": "CaGaB3O7", "space_group": "Cmme", "property": "refractive index and optical absorption", "method": {"name": "r²SCAN by independent particles, moved to HSE06's gap, without excitons, local fields, phonons or spin–orbit coupling", "program": "dft", "known_error": "In our tests on 54 crystals with direct gaps over 1.2 eV, it missed the refractive index measured below the gap by 3% on average, while Abbe numbers were about a quarter too high, and absorption near the edge was often only half the measured."}, "notes": ["The onsets share the error of HSE06's gap. In our tests on 19 crystals other than halides to which it gave over 6 eV, HSE06 missed the measured gap, mostly an edge of absorption, by 0.65 eV on average, and was usually too narrow.", "The remaining notes are on the crystal's structure and ground state.", "The gap in r²SCAN is typically 20 to 30% too narrow, by our tests."], "values": {"refractive_index_at_long_wavelengths": 1.73, "electronic_permittivity": 3.01, "refractive_index_at_589_nm": 1.75, "refractive_index_at_589_nm_by_polarisation": {"along a": 1.73, "along b": 1.75, "along c": 1.76}, "birefringence_at_long_wavelengths": 0.031, "birefringence_at_589_nm": 0.032, "abbe_number": 83, "onset_of_direct_absorption_at_1_per_μm_eV": 7.09, "onset_above_band_gap_eV": 0.34, "onset_of_direct_absorption_at_10_per_μm_eV": 8.59, "direct_absorption_at_589_nm_per_μm": 0, "efficiency_of_an_ideal_solar_cell_0.5_μm_thick_by_direct_absorption_percent": 0.0}, "structure": {"cell": {"a": 7.968, "b": 11.806, "c": 4.464}, "sites": [["Ca", "4e", 0.25, 0.25, 0], ["Ga", "4c", 0, 0, 0], ["B", "4b", 0.25, 0, 0.5], ["B", "8m", 0, 0.1379, 0.4599], ["O", "4g", 0, 0.25, 0.3296], ["O", "8m", 0, 0.1356, 0.7735], ["O", "16o", 0.1478, 0.0748, 0.3085]], "relaxed_in": "r²SCAN", "starting_structure": "a guess, made by putting other elements into another crystal's structure, and relaxing or resizing it with learned potentials"}, "ground_state": {"method": "r²SCAN", "program": "dft", "energy_above_hull_meV_per_atom": 4, "magnetic_order": "none"}, "notes_on_the_results": {"notes": ["Every transition is moved up by 1.27 eV, which makes the least direct gap 6.95 eV, as in HSE06. The band gap in HSE06 is 6.75 eV, and without phonons nothing is absorbed between the two.", "The transition across r²SCAN's least direct gap, at Γ, is weak: its Kane energy 2|p|²/m is 0.95 eV, as a mean over polarisations (2.8 along a, 0.00 along b and 0.00 along c). The first transition at that point whose mean Kane energy is 1 eV or more lies 0.27 eV higher.", "Some polarisation reaches 1 per μm at 6.97 eV, and at 7.61 eV all of them do, a spread of 0.64 eV. By axis, it is first reached at 6.97 eV along a, 7.13 eV along b and 7.61 eV along c.", "Up to 14 eV, the mean ε₂, smoothed, has peaks of 3.5 at 10.0 eV and 2.9 at 11.4 eV."]}, "run_times": {"this_property": ["HSE06 single point with band energies (24 atoms, 45 k-points, bands at 6 k-points): 29 s on 16 vCPUs (AMD EPYC).", "r²SCAN single point with independent-particle optics, 2 runs (24 atoms, 80 k-points): 18 s (1 k-point for the optics, 51 empty bands) and 11 min (68 empty bands) on 4 vCPUs (AMD EPYC).", "Together these used 54 vCPU-minutes."]}}